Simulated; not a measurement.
{"formula": "BaGd2Si3O10", "space_group": "P2_1/m", "property": "effective masses", "method": {"name": "r²SCAN without spin–orbit coupling or phonons, as the bare bands' conductivity masses, averaged over each edge's carriers at 300 K", "program": "The DFT code and BoltzTraP2 26.3.1", "known_error": "We have no test on magnets or on bands as narrow as its electrons' and holes', whose masses depend strongly on the functional, and whose real carriers often hop as small polarons."}, "notes": ["A carrier's mass is the harmonic mean over directions.", "The distance to the next band is the least at one k-point, among the states within 0.1 eV of the edge.", "Spin–orbit coupling on its heavy atoms can change the masses markedly.", "The moments are held in their order, which a real crystal may have lost at 300 K. Another order, even of nearly the same energy, can halve or double a heavy mass.", "Values are capped at 50 mₑ. A heavier mass is only rough, and the interpolation's noise can make it far too light.", "Coordinates of k are in the reciprocal axes of the conventional cell.", "The remaining notes are on the crystal's structure and ground state.", "The gap in r²SCAN is typically 20 to 30% too narrow, by our tests.", "r²SCAN can choose the wrong magnetic order, or give one to a crystal that really has none."], "caution": "Some of these results are doubtful; see the notes after them.", "structure": {"cell": {"a": 5.451, "b": 12.248, "c": 6.94, "beta": 106.4}, "sites": [["Ba", "2e", 0.2361, 0.25, 0.4841], ["Gd", "4f", 0.1612, 0.5976, 0.1872], ["Si", "2e", 0.4148, 0.25, 0.0113], ["Si", "4f", 0.3047, 0.5638, 0.7146], ["O", "2e", 0.1243, 0.25, 0.8662], ["O", "2e", 0.6207, 0.25, 0.8839], ["O", "4f", 0.1027, 0.5538, 0.8492], ["O", "4f", 0.1684, 0.626, 0.5073], ["O", "4f", 0.4253, 0.0531, 0.6878], ["O", "4f", 0.4505, 0.1428, 0.1593]], "relaxed_in": "r²SCAN", "starting_structure": "a measured one from the Crystallography Open Database"}, "values": {"electron_mass_mₑ": "over 50", "electron_masses_by_direction_mₑ": {"along b": "over 50", "at 4° from the normal to the ab plane": "over 50", "at 4° from a": "over 50"}, "electron_density_of_states_mass_mₑ": 49, "effective_density_of_conduction_states_at_300_K_per_cm3": 8.6e+21, "conduction_bottom_at": "Γ", "distance_to_the_next_conduction_band_of_its_spin_eV": 0.0, "hole_mass_mₑ": 6.3, "hole_masses_by_direction_mₑ": {"at 2° from c": 4.6, "along b": 4.8, "at 2° from the normal to the bc plane": 20}, "hole_density_of_states_mass_mₑ": 10, "effective_density_of_valence_states_at_300_K_per_cm3": 8e+20, "valence_top_at": "near k = (0.16, 0, −0.45)", "distance_to_the_next_valence_band_of_its_spin_eV": 0.0}, "ground_state": {"method": "r²SCAN", "program": "dft", "energy_above_hull_meV_per_atom": 4, "magnetic_order": "antiferromagnetic"}, "notes_on_the_results": {"notes": ["Electrons, whose edge lies at Γ: 480 mₑ along b, 710 at 4° from the normal to the ab plane and 940 at 4° from a, with a harmonic mean of 660. Their density-of-states mass, with all bands and valleys, is 48.9 mₑ. At the edge's own wavevector, the next band of its spin lies 0.01 eV higher. Among the states within 0.1 eV of the edge, that vertical distance falls to zero.", "The valence band comes within 0.02 eV of its top at Γ too.", "The conduction bottom is probably gadolinium's empty 4f level, as it chiefly was in 161 of the 162 similar crystals with such heavy electrons whose edges we analysed. The electrons' masses then depend strongly on where that level falls, and in one repeat a second code's was nearly three times as heavy."]}, "run_times": {"this_property": ["r²SCAN single point with band energies, 8 runs (32 atoms, 80 k-points, spin-polarised): from 51 s (bands at 1 k-point) to 4.0 min (bands at 264 k-points) on 16 vCPUs (AMD EPYC), summing to 20 min.", "BoltzTraP2, band interpolation and Boltzmann transport (32 atoms, 44 bands, 412 irreducible k-points): 12 s on 4 vCPUs (Intel Xeon).", "Together these used 5.4 vCPU-hours."]}}